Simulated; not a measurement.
{"formula": "AuGaSn", "space_group": "Cmc2_1", "property": "band gap", "method": {"name": "HSE06, without phonons or spin–orbit coupling", "program": "dft", "known_error": "In our tests HSE06 closed several narrow gaps, of up to 0.3 eV, and an optical one of 0.75 eV. A zero can also be false where the real crystal has a lower symmetry."}, "notes": ["The remaining notes are on the crystal's structure and ground state.", "r²SCAN puts grey tin, the reference for Sn, about 0.1 eV per atom too far below white tin, the metal (against the real difference in Mehl et al., arXiv:2010.07168). So a metal's formation energy can be about 0.1 eV too high for each Sn atom, as our fit to measured intermetallics also finds, with a wide scatter. That changes its energy above the hull only where elemental Sn is a competing phase."], "caution": "The crystal's structure or ground state is in some doubt; see the notes after the results.", "structure": {"cell": {"a": 5.138, "b": 7.024, "c": 7.065}, "sites": [["Au", "4a", 0, 0.236, 0], ["Ga", "4a", 0, 0.1057, 0.3603], ["Sn", "4a", 0, 0.3945, 0.6322]], "relaxed_in": "r²SCAN", "starting_structure": "a calculated one from the Alexandria database"}, "values": {"band_gap_eV": 0.0, "band_gap_with_spin_orbit_eV": null}, "ground_state": {"method": "r²SCAN", "program": "dft", "energy_above_hull_meV_per_atom": 71, "band_gap_eV": 0.0, "band_gap_with_spin_orbit_eV": 0.0, "magnetic_order": "none"}, "notes_on_the_results": {"notes": ["HSE06 with spin–orbit coupling wasn't run, since so plain a metal would have no gap with it either.", "The remaining notes are on the crystal's structure and ground state.", "Another structure of this formula, one from Alexandria in space group P4/nmm, lies 20 meV per atom below the crystal."]}, "run_times": {"this_property": ["HSE06 single point with band energies (6 atoms, 108 k-points, bands at 7 k-points): 26 s on 16 vCPUs (Intel Xeon)."]}}